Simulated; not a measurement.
{"material": "amorphous SiO₂/largely crystalline HfO₂ with an oxide layer of 50% Ga and 50% Y", "family": "dipole layers between amorphous silica and largely crystalline hafnia", "design": {"dopant": "Ga", "codopant": "Y", "share": 50}, "added_cations_1e14_per_cm2": {"Ga": 3.63, "Y": 3.63}, "method": "Learned potentials made this structure. NEP89 quenched the two films, and PET-MAD relaxed them, and then, with every mass set to 25 u, melted the middle of the stack at 5000 K, held it at 3200 K for 4.5 ps, cooled it to 1400 K in 9 ps and then to 100 K, and relaxed it. r²SCAN at 500 eV (PAW, Γ point, dipole correction) then relaxed it for up to 12 steps, towards 0.12 eV/Å. Atoms tagged 0 stayed where the potentials put them, and those tagged 2 moved as one body. The undoped stacks' and crystalline oxides' values were calculated beforehand in the DFT code, with the same PAW files. A threshold shift is the vacuum step of a blank, which is the same stack with a layer of HfO₂, less this stack's.", "check_against_measurements": "This method missed its check: for six elements, differences between mean shifts were 0.32 V off, where 0.25 was allowed and predicting no change gives 0.44. That supports a large change's direction, and not its size. The other quantities are unchecked. No measured shift was compared for Ga. Measured with Y alone, in other stacks: −0.14 V for 0.1 nm of its oxide, and −0.22 V for 0.7 nm (Zheng et al., IEEE Transactions on Electron Devices, 2022).", "limits": "There is no silicon channel, gate metal or fixed charge, and the layer was put at the interface by hand. The potentials have no explicit long-range electrostatics. PET-MAD's energies favour large dipoles more than r²SCAN's do, so it probably exaggerates differences between layers. The slab's free faces can set its gap. The melt's height is fixed by an assumed volume for each oxide, which the added thickness mostly repeats.", "note": "This is one small glass. Its step scatters from glass to glass by 0.6 to 1.2 V, depending on the layer, so only the mean of many is a prediction. A state's shares are as the DFT code divides it among the atoms, and another division would give other shares.", "zero_of_the_shifts": "The blank only adds HfO₂ to HfO₂, which should shift nothing, yet its vacuum step lies 0.26 ± 0.05 V from that of the stack with no layer, for an unknown cause. So the zero of these shifts is unsure by about that much, and those from the blank were mostly more negative than the measured ones. This layer's mean shift is negative from the blank and positive from the stack with no layer, so the calculation doesn't show which way it moves a threshold.", "threshold_shift_of_all_cells_V": {"mean": -0.249, "standard_error": 0.071, "cells": 126, "mean_from_the_stack_with_no_layer": 0.009}, "r2SCAN": {"vacuum_step_hafnia_less_silica_eV": -2.344, "slab_gap_eV": 3.54, "highest_filled_state_shares": {"O": 0.95, "Si": 0.02, "Hf": 0.0, "Y": 0.03, "Ga": 0.0}, "lowest_empty_state_shares": {"O": 0.38, "Si": 0.0, "Hf": 0.61, "Y": 0.0, "Ga": 0.0}, "threshold_shift_V": 1.048, "largest_force_left_eV_per_angstrom": 0.113, "dopants": {"Ga": {"effective_coordination_number": 4.14, "oxygen_bond_angstrom": 1.863, "share_of_its_oxygens_on_Si": 0.5, "share_of_its_oxygens_on_Hf": 0.38}, "Y": {"effective_coordination_number": 5.0, "oxygen_bond_angstrom": 2.273, "share_of_its_oxygens_on_Si": 0.55, "share_of_its_oxygens_on_Hf": 0.5}}, "Si_O_Si_bridges": 40, "oxygens_on_one_Si": 16, "O_O_bonds": 0}, "structure_from_the_learned_potentials": {"cell_angstrom": [10.5, 10.5, 29.0], "elements": "O O Si O O O O Si O O O Si O O O Si O Si Si O O O O O O O Si O Si Si O O O Si O O Si O Si O Si O O O O Si O O Si O Si O O O O Si O O Si O O Si Si O O Si Si O Si Si O O O O Hf O O O O O O O O O Hf Hf O Hf Hf O O Hf O Hf O O O Hf O Hf Hf O O O O O O Hf Hf O O O Hf Hf O O Hf O Hf O O Hf O O O Hf O O O O Hf Hf O Hf O O O Hf O O O O Hf Hf O Y Ga Ga O Y O Y O Y O O O O O O O Ga O Ga", "tags": "10001001100001100100101100100110101011111001100111110011100001001111001122121112221222121112211211212121222122111212121122221221111222112111212111111111111111111111", "positions_angstrom": [[6.417, 9.052, 9.989], [10.329, 9.98, 5.531], [3.38, 1.358, 6.234], [6.757, 5.049, 8.428], [0.811, 9.326, 9.977], [6.169, 8.656, 5.731], [4.841, 9.188, 7.913], [2.324, 2.643, 11.838], [5.543, 5.165, 13.748], [3.032, 5.545, 5.306], [8.821, 7.913, 5.607], [7.364, 7.682, 6.274], [7.902, 3.769, 6.459], [8.429, 7.274, 10.278], [3.076, 2.349, 13.271], [0.332, 0.782, 6.35], [10.494, 8.426, 7.639], [4.151, 2.074, 9.259], [10.331, 9.633, 8.729], [9.469, 2.91, 8.455], [8.796, 4.627, 10.305], [4.723, 3.605, 9.055], [5.905, 4.843, 11.046], [5.176, 0.834, 9.579], [10.488, 4.592, 6.751], [1.016, 7.548, 5.34], [8.688, 3.085, 9.857], [3.54, 8.05, 5.968], [9.413, 3.357, 6.895], [6.17, 5.775, 12.378], [7.364, 9.032, 13.829], [0.295, 0.471, 7.953], [5.122, 7.929, 14.71], [10.304, 8.426, 6.009], [3.886, 9.252, 10.486], [1.853, 0.997, 5.914], [10.0, 1.582, 12.266], [7.846, 5.88, 12.43], [3.314, 1.388, 14.568], [7.899, 1.361, 14.946], [9.077, 2.579, 15.001], [9.912, 2.078, 6.027], [6.963, 6.157, 5.971], [7.098, 2.838, 9.725], [0.967, 4.816, 9.294], [3.625, 4.202, 6.072], [1.872, 6.428, 7.472], [1.062, 1.652, 11.905], [7.773, 8.421, 9.351], [1.904, 4.206, 11.673], [6.132, 4.144, 9.628], [10.239, 2.162, 16.057], [3.558, 1.579, 7.841], [3.666, 2.724, 5.383], [2.025, 0.414, 15.009], [5.036, 9.715, 9.433], [3.174, 2.157, 10.55], [4.324, 0.111, 5.767], [2.386, 6.914, 5.988], [5.187, 4.408, 6.44], [7.48, 7.823, 7.874], [8.866, 5.984, 11.171], [4.714, 9.126, 6.312], [2.556, 3.998, 7.296], [2.321, 6.68, 10.635], [1.311, 5.457, 10.776], [6.687, 8.196, 15.044], [9.667, 2.618, 13.483], [6.7, 4.818, 6.817], [1.29, 4.928, 7.707], [8.452, 7.317, 17.865], [8.788, 9.68, 9.204], [6.442, 5.766, 23.63], [1.192, 8.52, 21.869], [3.217, 3.486, 17.565], [1.184, 5.792, 21.678], [3.308, 7.425, 19.704], [0.894, 10.232, 17.819], [1.276, 7.578, 18.241], [4.696, 8.522, 21.857], [4.695, 0.547, 21.672], [6.443, 0.516, 23.625], [7.276, 6.755, 15.544], [2.94, 5.768, 23.624], [9.945, 9.64, 22.167], [8.191, 1.803, 23.262], [2.898, 4.788, 19.483], [8.191, 7.052, 23.259], [1.024, 0.937, 19.537], [4.706, 2.242, 18.291], [0.21, 5.378, 17.626], [4.692, 1.805, 23.256], [4.691, 3.271, 21.867], [4.837, 0.7, 19.595], [6.417, 4.674, 20.072], [9.942, 8.205, 23.694], [7.944, 4.752, 17.951], [8.182, 0.873, 19.533], [6.44, 8.207, 23.681], [4.738, 6.052, 19.425], [4.692, 7.057, 23.251], [9.917, 7.213, 19.93], [6.44, 2.957, 23.691], [6.507, 1.974, 20.06], [1.188, 3.268, 21.866], [9.939, 5.763, 23.63], [8.198, 8.517, 21.869], [9.978, 8.638, 18.504], [9.937, 4.387, 22.159], [9.939, 2.955, 23.687], [6.53, 7.143, 19.655], [9.926, 4.692, 20.082], [8.269, 5.951, 19.577], [2.939, 4.388, 22.159], [2.958, 10.213, 19.796], [2.946, 8.206, 23.68], [3.159, 8.588, 18.112], [9.946, 0.514, 23.638], [8.935, 5.744, 16.343], [6.381, 9.864, 19.961], [2.94, 2.956, 23.686], [2.945, 9.639, 22.156], [8.198, 0.541, 21.681], [4.693, 5.792, 21.674], [2.545, 7.966, 16.137], [1.19, 1.803, 23.258], [2.947, 0.515, 23.623], [4.844, 10.0, 17.901], [4.853, 7.385, 17.703], [8.303, 9.805, 18.258], [6.494, 3.369, 18.509], [6.442, 4.388, 22.161], [8.189, 3.264, 21.867], [1.189, 7.054, 23.258], [10.052, 9.888, 20.073], [3.744, 2.3, 15.879], [8.19, 5.791, 21.677], [0.981, 5.848, 19.518], [5.046, 4.691, 17.726], [1.961, 2.302, 18.476], [1.188, 0.545, 21.677], [10.023, 9.723, 15.397], [6.449, 9.64, 22.156], [6.592, 8.625, 18.268], [9.226, 2.04, 10.935], [4.7, 8.968, 12.705], [8.657, 10.261, 14.233], [2.171, 8.483, 10.815], [7.332, 1.741, 17.685], [1.264, 8.642, 14.458], [4.603, 0.404, 14.324], [5.92, 0.842, 16.151], [0.023, 6.781, 15.389], [4.849, 5.931, 15.599], [8.567, 4.053, 15.393], [2.796, 5.112, 16.34], [9.621, 0.088, 12.738], [5.55, 7.218, 12.083], [6.738, 9.268, 16.277], [2.459, 8.703, 12.683], [9.82, 1.911, 19.508], [1.443, 6.379, 16.528], [10.457, 6.055, 11.536], [0.552, 0.588, 16.179]]}, "structure_after_r2SCAN": {"cell_angstrom": [10.5, 10.5, 29.0], "elements": "O O Si O O O O Si O O O Si O O O Si O Si Si O O O O O O O Si O Si Si O O O Si O O Si O Si O Si O O O O Si O O Si O Si O O O O Si O O Si O O Si Si O O Si Si O Si Si O O O O Hf O O O O O O O O O Hf Hf O Hf Hf O O Hf O Hf O O O Hf O Hf Hf O O O O O O Hf Hf O O O Hf Hf O O Hf O Hf O O Hf O O O Hf O O O O Hf Hf O Hf O O O Hf O O O O Hf Hf O Y Ga Ga O Y O Y O Y O O O O O O O Ga O Ga", "tags": "10001001100001100100101100100110101011111001100111110011100001001111001122121112221222121112211211212121222122111212121122221221111222112111212111111111111111111111", "positions_angstrom": [[6.434, 9.058, 9.993], [10.329, 9.98, 5.531], [3.38, 1.358, 6.234], [6.757, 5.049, 8.428], [0.806, 9.365, 9.982], [6.169, 8.656, 5.731], [4.841, 9.188, 7.913], [2.351, 2.75, 11.687], [5.538, 5.277, 13.696], [3.032, 5.545, 5.306], [8.821, 7.913, 5.607], [7.364, 7.682, 6.274], [7.902, 3.769, 6.459], [8.403, 7.176, 10.216], [3.05, 2.544, 13.134], [0.332, 0.782, 6.35], [10.494, 8.426, 7.639], [4.207, 2.07, 9.22], [10.331, 9.633, 8.729], [9.469, 2.91, 8.455], [8.873, 4.494, 10.457], [4.723, 3.605, 9.055], [5.933, 4.872, 11.031], [5.276, 0.864, 9.512], [10.488, 4.592, 6.751], [1.016, 7.548, 5.34], [8.688, 3.004, 9.867], [3.54, 8.05, 5.968], [9.413, 3.357, 6.895], [6.199, 5.847, 12.33], [7.489, 9.232, 13.54], [0.295, 0.471, 7.953], [5.182, 8.246, 14.486], [10.304, 8.426, 6.009], [3.893, 9.344, 10.369], [1.853, 0.997, 5.914], [10.098, 1.592, 12.146], [7.872, 5.922, 12.428], [3.338, 1.56, 14.368], [7.96, 1.582, 14.69], [9.137, 2.8, 14.738], [9.912, 2.078, 6.027], [6.963, 6.157, 5.971], [7.09, 2.842, 9.728], [0.919, 4.847, 9.272], [3.625, 4.202, 6.072], [1.872, 6.428, 7.472], [1.099, 1.75, 11.652], [7.782, 8.386, 9.351], [1.962, 4.308, 11.564], [6.132, 4.152, 9.622], [10.282, 2.398, 15.815], [3.558, 1.579, 7.841], [3.666, 2.724, 5.383], [2.037, 0.604, 14.767], [5.097, 9.757, 9.377], [3.259, 2.147, 10.514], [4.324, 0.111, 5.767], [2.386, 6.914, 5.988], [5.187, 4.408, 6.44], [7.48, 7.823, 7.874], [8.891, 5.944, 11.167], [4.714, 9.126, 6.312], [2.556, 3.998, 7.296], [2.344, 6.74, 10.523], [1.319, 5.538, 10.701], [6.757, 8.452, 14.758], [9.753, 2.753, 13.234], [6.7, 4.818, 6.817], [1.29, 4.928, 7.707], [8.495, 7.668, 17.503], [8.798, 9.644, 9.236], [6.507, 6.168, 23.267], [1.256, 8.922, 21.506], [3.248, 3.808, 17.264], [1.248, 6.194, 21.315], [3.293, 7.778, 19.327], [1.122, 10.522, 17.548], [1.305, 7.903, 17.837], [4.76, 8.924, 21.495], [4.759, 0.948, 21.31], [6.507, 0.918, 23.262], [7.307, 7.018, 15.269], [3.004, 6.169, 23.261], [10.009, 10.042, 21.804], [8.255, 2.205, 22.9], [2.953, 5.138, 19.188], [8.255, 7.454, 22.897], [1.084, 1.276, 19.225], [4.744, 2.637, 18.024], [0.227, 5.71, 17.284], [4.756, 2.206, 22.893], [4.755, 3.672, 21.504], [4.89, 1.058, 19.244], [6.472, 5.056, 19.722], [10.006, 8.606, 23.332], [7.993, 5.092, 17.609], [8.241, 1.25, 19.172], [6.504, 8.609, 23.319], [4.776, 6.432, 19.08], [4.756, 7.458, 22.888], [9.975, 7.598, 19.533], [6.504, 3.359, 23.328], [6.581, 2.355, 19.732], [1.252, 3.669, 21.504], [10.004, 6.164, 23.267], [8.262, 8.918, 21.506], [10.025, 9.011, 18.077], [10.002, 4.788, 21.797], [10.003, 3.357, 23.324], [6.58, 7.51, 19.309], [9.982, 5.079, 19.733], [8.339, 6.326, 19.204], [3.003, 4.79, 21.797], [3.04, 10.574, 19.503], [3.01, 8.608, 23.318], [3.166, 8.943, 17.734], [10.01, 0.916, 23.276], [8.969, 6.014, 15.983], [6.434, 10.238, 19.615], [3.004, 3.358, 23.324], [3.009, 10.041, 21.793], [8.262, 0.943, 21.319], [4.758, 6.194, 21.311], [2.592, 8.213, 15.759], [1.255, 2.205, 22.896], [3.011, 0.917, 23.261], [4.893, 10.365, 17.546], [4.882, 7.754, 17.376], [8.338, 10.164, 17.935], [6.531, 3.737, 18.181], [6.506, 4.79, 21.798], [8.253, 3.665, 21.504], [1.253, 7.456, 22.896], [10.12, 10.246, 19.698], [3.771, 2.476, 15.668], [8.254, 6.193, 21.315], [1.038, 6.232, 19.153], [5.065, 5.069, 17.407], [2.001, 2.66, 18.185], [1.252, 0.947, 21.315], [10.01, 9.897, 15.496], [6.513, 10.041, 21.793], [6.648, 8.979, 17.935], [9.159, 1.818, 10.859], [4.778, 9.125, 12.481], [8.715, 10.416, 14.22], [2.222, 8.533, 10.697], [7.344, 2.093, 17.352], [1.181, 8.937, 14.117], [4.628, 0.603, 14.081], [5.948, 1.164, 15.831], [0.026, 7.068, 15.006], [4.761, 6.291, 15.37], [8.649, 4.289, 15.071], [2.768, 5.379, 16.031], [9.964, 0.134, 12.881], [5.594, 7.29, 11.998], [6.846, 9.586, 15.939], [2.545, 8.815, 12.532], [9.887, 2.26, 19.124], [1.443, 6.684, 16.157], [10.484, 6.128, 11.488], [0.622, 0.848, 15.957]]}, "run_times": ["melt and quench of 2 cells with the learned potential PET-MAD, 64 runs (164 atoms): 1,965 to 5,488 s each on 4 vCPUs (AMD EPYC, Intel Xeon).", "r²SCAN relaxation, 127 runs (164 atoms): 103 to 983 s each on 16 vCPUs (AMD EPYC, Intel Xeon).", "HSE06 single point, 4 runs (164 atoms): 441 to 606 s each on 16 vCPUs (AMD EPYC)."]}